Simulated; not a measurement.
{"formula": "BaInAlF6", "space_group": "P3m1", "property": "surface energy and band edges", "of": {"face": "(1 1 -2 2)", "terminations": ["F, with F (out of InF) at 0.85 Å, Ba at 1.01 Å and AlF at 1.58 Å beneath it as cut", "F, with In (out of InF) at 0.56 Å, F at 0.83 Å and F at 1.51 Å beneath it as cut"]}, "method": {"name": "r²SCAN on a slab", "program": "dft"}, "notes": ["The cut isn't flat, but goes round some atoms.", "The cut breaks 16.7 Ba–F (2.77 to 3.09 Å) and 12.5 In–F (2.68 to 2.82 Å) bonds per nm², for the two new faces together.", "The slab's two sides differ, so its energy and stress are their means, and any pair of numbers is in the order of the terminations.", "The slab is bare and stoichiometric. A learned potential (PET-OMat) chose its cut.", "The remaining notes are on the crystal's structure and ground state.", "The gap of a halide in r²SCAN is typically 25 to 35% too narrow, by our tests."], "caution": "Some of these results are doubtful; see the notes after them.", "structure": {"cell": {"a": 5.639, "c": 4.739}, "sites": [["Ba", "1a", 0, 0, 0], ["In", "1b", "1/3", "2/3", 0.4555], ["Al", "1c", "2/3", "1/3", 0.6624], ["F", "3d", 0.514, 0.486, 0.8815], ["F", "3d", 0.8236, 0.1764, 0.4579]], "relaxed_in": "r²SCAN", "starting_structure": "a calculated one from the Alexandria database", "slab": {"atoms": 81, "thickness_A": 16.3, "surface_cell": {"a": 7.37, "b": 9.77, "gamma": 90.0}}}, "values": {"mean_surface_energy_J_per_m2": null, "ionisation_energy_eV": null, "electron_affinity_eV": null}, "ground_state": {"method": "r²SCAN", "program": "dft", "energy_above_hull_meV_per_atom": 50, "magnetic_order": "none"}, "notes_on_the_results": {"notes": ["Those differ slightly, which adds to the error of any difference between the runs, and can by itself fail a check.", "As cut, the slab has an electric field inside, from a polar cut or from charge that passes between its sides, and it wasn't relaxed. Another termination of this face needn't have one. Such a field tilts a slab's levels, and makes its energy depend on its thickness. So its figures are unreliable, and none is given as a value."], "on_the_method": {"known_error": "None applies, since it gives no value."}}, "run_times": {"this_property": ["The learned potential PET-OMat, first guess at the structure, which DFT may not use (9 atoms): 11 s on 4 vCPUs (AMD EPYC).", "The learned potential PET-OMat, screening and relaxations of candidate slabs, 5 runs (at most 128 atoms): from 71 s (1 face) to 6.4 min (12 faces) on 16 vCPUs, summing to 13 min.", "r²SCAN single point, 10 runs: from 24 s (54 atoms, 16 k-points, cell with vacuum) to 3.5 min (54 atoms, 100 k-points, cell with vacuum) on 16 vCPUs, summing to 12 min.", "r²SCAN single point, 6 runs: from 12 s (9 atoms, 135 k-points) to 42 s (36 atoms, 6 k-points, cell with vacuum) on 4 vCPUs (Intel Xeon), summing to 2.0 min.", "r²SCAN single point, 2 runs (45 atoms, cell with vacuum): 78 s (20 k-points) and 8.6 min (120 k-points) on 16 vCPUs (Intel Xeon).", "r²SCAN relaxation in a fixed cell, 2 runs (8 k-points, cell with vacuum): 21 s (36 atoms, 6 steps) and 51 s (54 atoms, 8 steps) on 16 vCPUs (Intel Xeon).", "r²SCAN single point with band energies (54 atoms, 15 k-points, bands at 22 k-points, cell with vacuum): 80 s on 16 vCPUs (Intel Xeon).", "r²SCAN single point with band energies, 2 runs (9 atoms, bands at 1 k-point): 7 s (48 k-points) and 8 s (80 k-points) on 4 vCPUs (Intel Xeon).", "HSE06 single point with band energies (9 atoms, 48 k-points, bands at 1 k-point): 14 s on 16 vCPUs (AMD EPYC).", "HSE06 single point (36 atoms, 6 k-points, cell with vacuum): 38 s on 16 vCPUs (AMD EPYC).", "Together these used 10 vCPU-hours.", "These runs were for 7 cuts of its faces together."]}}